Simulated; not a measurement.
{"series": "P vacancy at the dislocations of GaP", "what_changes": "the dislocation", "about": "These values are gathered from the members' own records, and the series may have further members that aren't given here. A pair of members is compared in the methods that have both. The methods disagree on it if two put it in opposite orders, each by more than any stated margin, and it's otherwise too close to tell if one is within that margin. Signs are counted likewise. A percentage is null where the mean size is within the margin. Agreement between methods doesn't show that they're right.", "quantities": [{"quantity": "the binding energy at the best place found, with the Fermi level at mid-gap unless a note says otherwise, in eV (positive for attraction)", "methods_and_checks": ["Plane-wave PAW DFT, on periodic arrays of dislocations 1 to 4 nm apart. r²SCAN relaxed the structures, and the other methods are single points. This kind of calculation missed its small check against measurements. In Si, r²SCAN binds neutral O 44% and neutral B 90% more strongly than measured, and neutral Au 53% more weakly, though measurements average over sites. A weaker check of sites, mostly against images of nitride alloys, passed with 9 of 10: in eight cases in GaN, AlN and diamond (four from one experiment) r²SCAN puts the solute on the observed side of the core, as its size alone would, and in GaN it picks the dislocation that gathers more Al, but not the one that gathers more Mg. Binding energies in other hosts, and the charge levels, are unchecked."], "members": [{"member": "90° Shockley partial (Ga core; double period)", "note": "Its charge is +1 at the core and +1 in the perfect crystal. Its record lists doubts.", "r²SCAN": 1.69, "HSE06": 1.74, "dielectric-dependent r²SCAN hybrid": 1.76}, {"member": "90° Shockley partial (P core; double period)", "note": "Its charge is −1 at the core and +1 in the perfect crystal. In r²SCAN the clean cell would itself take up charge at that Fermi level, so the neutral line isn't the true reference there. Its record lists other doubts.", "r²SCAN": 2.78, "HSE06": 2.6, "dielectric-dependent r²SCAN hybrid": 2.79}, {"member": "30° Shockley partial (Ga core)", "note": "Its charge is +1 at the core and +1 in the perfect crystal. Its record lists doubts.", "r²SCAN": 1.14, "HSE06": 1.18, "dielectric-dependent r²SCAN hybrid": 1.18}, {"member": "30° Shockley partial (P core)", "note": "Its charge is −1 at the core and +1 in the perfect crystal. Its record lists doubts.", "r²SCAN": 2.23, "HSE06": 2.01, "dielectric-dependent r²SCAN hybrid": 2.2}, {"member": "perfect 60° dislocation (Ga core)", "note": "Its charge is −1 at the core and +1 in the perfect crystal. Its record lists doubts.", "r²SCAN": 2.44, "HSE06": 2.3, "dielectric-dependent r²SCAN hybrid": 2.39}, {"member": "perfect 60° dislocation (P core)", "note": "Its charge is +1 at the core and +1 in the perfect crystal. Its record lists doubts.", "r²SCAN": 2.69, "HSE06": 2.72, "dielectric-dependent r²SCAN hybrid": 2.76}, {"member": "Lomer edge dislocation (Ga core)", "note": "Its charge is +1 at the core and +1 in the perfect crystal. Its record lists doubts.", "r²SCAN": 2.33, "HSE06": 2.4, "dielectric-dependent r²SCAN hybrid": 2.42}, {"member": "Lomer edge dislocation (P core)", "note": "Its charge is −1 at the core and +1 in the perfect crystal. Its record lists doubts.", "r²SCAN": 2.02, "HSE06": 1.84, "dielectric-dependent r²SCAN hybrid": 2.0}, {"member": "perfect screw dislocation (glide set)", "note": "Its charge is −1 at the core and +1 in the perfect crystal.", "r²SCAN": 2.41, "HSE06": 2.22, "dielectric-dependent r²SCAN hybrid": 2.4}], "agreement": {"margin": 0.03, "all methods": {"on_each_member's_sign": {"agree": 9, "disagree": 0}, "on_each_pair's_order": {"agree": 32, "disagree": 3, "too_close_to_tell": 1}}, "HSE06 against r²SCAN": {"on_each_member's_sign": {"agree": 9, "disagree": 0}, "on_each_pair's_order": {"agree": 32, "disagree": 3, "too_close_to_tell": 1}, "mean_difference": -0.08, "mean_absolute_difference_as_percent_of_the_mean_size": 5.6, "mean_absolute_difference_in_changes_between_members_as_percent_of_their_mean_size": 23.9}, "dielectric-dependent r²SCAN hybrid against r²SCAN": {"on_each_member's_sign": {"agree": 9, "disagree": 0}, "on_each_pair's_order": {"agree": 32, "disagree": 0, "too_close_to_tell": 4}, "mean_difference": 0.0189, "mean_absolute_difference_as_percent_of_the_mean_size": 2.0, "mean_absolute_difference_in_changes_between_members_as_percent_of_their_mean_size": 10.3}}}]}